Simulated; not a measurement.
{"formula": "SrNiCuGe2", "space_group": "I-4m2", "property": "orbital make-up of the electronic states", "method": {"name": "r²SCAN, with Löwdin's projections of the states", "program": "our DFT code", "known_error": "In our tests on 61 crystals, our DFT code and VASP agreed within 0.05 eV on a centre and 1 point on a share nine times in ten, but another choice of orbitals often changes a share by 10 to 60% of itself, and typically moves a centre by 0.1 eV, or by 0.3 for an early metal's d and 0.7 for a metal's p."}, "notes": ["Our DFT code projects the states on free atoms' orbitals, made orthogonal by Löwdin's method, and our own script averages over energy, so counts and shares are approximate.", "A shell's centre is the mean energy of the middle 80% of its filled states, over all its element's atoms, and its marks are the means around their 10% and 90% points. Its count includes its share of the bonds, so a formally empty shell has one too.", "Energies are from the Fermi level, and states are counted down to −12 eV, or −17 for Ge 4s and Ge 4p. A shell may have gaps between its marks, so its centre is a mean and needn't be a level. Weight in a distant band can pull a mark far out, and the centre too.", "Densities of states are of both spins, and are converged to about 5%, except beside narrow peaks and in dips. Those at the Fermi level are averaged over about 0.1 eV, so beside a steep edge they take in its tail.", "The rest of the states lies in shells that aren't named, such as most elements' outer s, or in no orbital, as between the atoms. Most metals' empty p shells aren't projected on, so their neighbours' counts and shares take in part of that weight.", "The empty d shell of Sr is projected on for the shares, and not for the counts.", "The d shell of Sr is wide enough to take in part of the neighbours' states, so its weight at the Fermi level can be too high."], "values": {"filled_shells": {"Ni 3d": {"electrons_per_atom": 8.9, "centre_eV": -1.78, "lower_mark_eV": -2.9, "upper_mark_eV": -0.7}, "Cu 3d": {"electrons_per_atom": 9.7, "centre_eV": -3.48, "lower_mark_eV": -4.3, "upper_mark_eV": -2.3}, "Ge 4s": {"electrons_per_atom": 1.6, "centre_eV": -8.76, "lower_mark_eV": -10.3, "upper_mark_eV": -3.7}, "Ge 4p": {"electrons_per_atom": 3.4, "centre_eV": -2.93, "lower_mark_eV": -5.4, "upper_mark_eV": -0.6}}, "states_at_the_fermi_level_per_eV_per_atom": 0.53, "mean_states_per_eV_per_atom_in_ranges_from_the_fermi_level": {"−1.5 to 0 eV": 0.71, "−0.3 to 0 eV": 0.57, "0 to 0.3 eV": 0.46, "0 to 1.5 eV": 0.33}, "shares_at_the_fermi_level_percent": {"Ge 4p": 36, "Ni 3d": 31, "Sr 4d": 17, "Cu 3d": 6, "Ge 4s": 3, "the rest": 6}, "states_at_the_fermi_level_per_eV_per_atom_of_its_element": {"Sr 4d": 0.45, "Ni 3d": 0.82, "Cu 3d": 0.17, "Ge 4s": 0.045, "Ge 4p": 0.48}}, "structure": {"cell": {"a": 4.213, "c": 10.16}, "sites": [["Sr", "2a", 0, 0, 0], ["Ni", "2c", 0, 0.5, 0.25], ["Cu", "2d", 0, 0.5, 0.75], ["Ge", "4e", 0, 0, 0.3652]], "relaxed_in": "r²SCAN", "starting_structure": "a calculated one from the Open Quantum Materials Database"}, "ground_state": {"method": "r²SCAN", "program": "our DFT code", "energy_above_hull_meV_per_atom": 24, "magnetic_order": "none"}, "notes_on_the_results": {"notes": ["Within 1.5 eV of the Fermi level the density of states, per eV and atom and averaged over about 0.1 eV, is highest (1.12) at −1.05 eV. It stays above half of that from −1.28 to −0.12 eV. Within 1.5 eV of the Fermi level it is lowest (0.19) at the upper end of that range."]}, "run_times": {"this_property": ["Our DFT code, r²SCAN single point with density of states, 2 runs (5 atoms, 9×9×9 k-mesh, 17×17×17 k-mesh for the density of states): 64 to 65 s each on 4 vCPUs (AMD EPYC).", "Of these, the runs added for the analysis of the shells (methods run: r²SCAN) used 4.3 vCPU-minutes.", "Of these, the runs added for the analysis of the Fermi level (methods run: r²SCAN) used 4.3 vCPU-minutes.", "A calculation may also rest on runs that weren't added for it."]}}